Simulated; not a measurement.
{"formula": "Ru6ZnP4", "space_group": "P-6m2", "property": "relaxed structure and formation energy", "method": {"name": "r²SCAN", "program": "dft", "known_error": "On compounds other than oxides and halides in our tests, it missed measured formation enthalpies by 0.06 eV per atom and volumes by 1.6% on average. Its competing phases and elements may have used any of our builds. Put on one zero, their energies agreed within 0.13 meV per atom in nine of ten, but about one magnetic run in fifty ended in another state."}, "notes": ["A learned potential took the relaxation's first steps, and DFT finished it. No distortion of lower symmetry was looked for, except any that an order of spins or orbitals brings, so the crystal may be unstable against one.", "The hull is built from a list of measured and predicted phases of these elements, in the same method. Most of those were relaxed by a learned potential and then loosely by DFT, which in a few left the potential's cell as it was.", "In our tests the cohesive energies of 22 transition metals missed by 0.4 eV per atom on average, and a compound carries its elements' errors in proportion.", "The states at the Fermi level are averaged over about 0.1 eV.", "A label such as Ru1 counts that element's sites, in the structure's order.", "The formation energy is relative to hcp Ru, hcp Zn and black P (measured enthalpies usually start from red P or else from white P, which lies higher).", "Our list of phases has no other structure of this formula, so none was compared."], "values": {"formation_energy_eV_per_atom": -0.48, "energy_above_hull_meV_per_atom": 46, "cohesive_energy_eV_per_atom": 5.28, "band_gap_eV": 0.0, "states_at_fermi_level_per_eV_per_atom": 0.43, "unenhanced_sommerfeld_coefficient_mJ_per_K2_per_mol_of_atoms": 1.01, "density_g_per_cm3": 8.94, "volume_Å3_per_atom": 13.44, "magnetic_order": "none", "dimensions_of_bonding": 3, "is_polar": false, "nearest_neighbours_Å": {"Ru–P": 2.29, "Zn–P": 2.86}, "neighbours": {"Ru1": "5 P (4 at 2.42 and 1 at 2.48 Å) and 6 Ru (2 at 2.71 and 4 at 2.81 Å)", "Ru2": "4 P (2 at 2.29 and 2 at 2.45 Å), 6 Ru (4 at 2.81 and 2 at 3.00 Å) and 2 Zn at 2.90 Å [RuP₄ tetrahedron, angles 90 to 118°]", "Zn": "6 P at 2.86 Å and 6 Ru at 2.90 Å [ZnP₆ trigonal prism]", "P1": "9 Ru (6 at 2.45 and 3 at 2.48 Å)", "P2": "6 Ru (2 at 2.29 and 4 at 2.42 Å) and 2 Zn at 2.86 Å"}, "shortest_distances_of_other_pairs_Å": {"Zn–Zn": 3.48}, "lowest_mixture_of_other_formulas": [{"formula": "Ru3P2", "space_group": "P-3m1", "share_of_atoms": 0.455, "formation_energy_eV_per_atom": -0.557, "structure_is_from": "Alexandria"}, {"formula": "Ru2ZnP", "space_group": "Cmcm", "share_of_atoms": 0.364, "formation_energy_eV_per_atom": -0.436, "structure_is_by_analogy": true}, {"formula": "RuP", "space_group": "Pnma", "share_of_atoms": 0.182, "formation_energy_eV_per_atom": -0.631, "structure_is_from": "the Materials Project"}], "energy_above_that_mixture_meV_per_atom": 46}, "structure": {"cell": {"a": 7.007, "c": 3.476}, "sites": [["Ru", "3j", 0.5379, 0.4621, 0], ["Ru", "3k", 0.1908, 0.8092, 0.5], ["Zn", "1a", 0, 0, 0], ["P", "1c", "1/3", "2/3", 0], ["P", "3k", 0.8132, 0.1868, 0.5]], "relaxed_in": "r²SCAN", "before_relaxation": {"source": "a calculated one from the Alexandria database", "space_group": "P-6m2", "cell": {"a": 7.052, "c": 3.506}, "sites": [["Ru", "3j", 0.5375, 0.4625, 0], ["Ru", "3k", 0.19, 0.81, 0.5], ["Zn", "1a", 0, 0, 0], ["P", "1c", "1/3", "2/3", 0], ["P", "3k", 0.8116, 0.1884, 0.5]]}}, "notes_on_the_results": {"notes": ["Through its 5 P, Ru1 shares edges with 8 Ru and 2 Zn, and corners with 12 Ru (Ru–P–Ru 120 to 135°) and 4 Zn. Through its 4 P, Ru2 shares edges with 6 Ru and 2 Zn, and corners with 14 Ru (Ru–P–Ru 90 to 139°). Through its 6 P, Zn shares faces with 2 Zn, edges with 12 Ru, and corners with 12 Ru.", "No lower state came from starting with parallel spins."]}, "run_times": {"relaxation_and_ground_state": ["The learned potential PET-MAD, first guess at the structure, which DFT may not use (11 atoms): 11 s on 4 vCPUs (AMD EPYC).", "r²SCAN single point, 5 runs (11 atoms): from 10 s (250 k-points, light settings) to 20 s (250 k-points, spin-polarised, light settings) on 4 vCPUs (AMD EPYC), summing to 79 s.", "r²SCAN relaxation (11 atoms, 297 k-points, 4 steps): 20 s on 4 vCPUs (AMD EPYC).", "r²SCAN relaxation (11 atoms, 686 k-points, 4 steps): 11 s on 16 vCPUs (AMD EPYC).", "r²SCAN single point with band energies (11 atoms, 396 k-points, bands at 158 k-points): 14 s on 16 vCPUs (AMD EPYC).", "Together these used 14 vCPU-minutes."]}}